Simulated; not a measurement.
{"property": "capture of carriers at a defect's level", "host": "cubic BN", "formula": "BN", "space_group": "F-43m", "defect": "Mn on a site of B", "symbol": "Mn_B", "level": "(+1/0)", "method": "Every value is calculated by DFT, and not measured, in our plane-wave PAW DFT code. Each is under its method's name: the screened hybrid HSE06; DD-r²SCAN, which is r²SCAN with a share of 1/ε∞ = 0.224 of unscreened exact exchange; the middle-range hybrid HISS; or plain r²SCAN, whose gap is too narrow. The cell has 216 sites, on r²SCAN's lattice, with one mean-value k-point and smooth cutoffs centred on 480 eV (HSE06 and HISS) and 510 eV (DD-r²SCAN and r²SCAN). Each charge's start came from a search of many sites, shapes and spins in r²SCAN and HSE06. HSE06 relaxed those starts. To find two states that a downhill path joins, one charge's structure is then given the other charge and relaxed. Each method relaxed both states at those spins, and followed each along the line through the minima, with closed shells kept unpolarised. Lower electronic states were searched for at both minima's structures, and not at the other points. The points take a looser SCF tolerance than the default, which moved a test's energy by under 0.2 meV. Where the carrier leaves its orbital on the defect, the difference of the two curves is extended as a straight line. Levels have Kumagai and Oba's correction (Phys. Rev. B 89, 195205), and count from that method's own band edges. The ions beyond the cell are added, as a second vibration that a point charge displaces, to the relaxation energies, Huang–Rhys factors, light, barriers and cross-sections. Cross-sections follow Alkauskas, Yan and Van de Walle (Phys. Rev. B 90, 075202), on each method's anharmonic curves. All take HSE06's electron–phonon coupling with the bands within 26 meV of the edge, uncorrected for the cell's charge, and a point charge's Sommerfeld factor at HSE06's harmonic mean mass. That analysis is by our own code. There is no spin–orbit coupling, dispersion term, vibrational entropy or narrowing of the gap by vibrations.", "lab_check": {"result": "This kind missed most of the marks that were set before it was compared with measurements. Only its levels passed. The figures are HSE06's, mostly for Si, Ge and GaN, and no gate oxide or silicon nitride was checked.", "levels": "Passed in HSE06 and DD-r²SCAN, and missed in the other two. 55 of 57 were found, and missed by 0.13 eV on average (10% of the gap), and by up to 0.67. DD-r²SCAN's missed by 0.13, HISS's by 0.18 and r²SCAN's by 0.28. Differences within a host missed by 0.14 eV, which is 90% of their mean size, though those over 0.2 eV had the right sign in 93% of pairs. The only three in oxides (Ga₂O₃ and ZnO) were all about 0.4 eV too shallow (34 to 71% of their depth). HSE06's gaps of GaN and AlN are 8% too narrow, and the other hybrids' 5 to 16% too wide. Oxides' gaps may be further off.", "relaxation_energies": "Missed. 20 were too large by 0.17 eV on average (53% of the measured mean), as an offset and not a factor, and the other hybrids' were larger still. In GaN about 0.07 eV of that comes from how the measured ones are defined. Changes within a host were good to 28%, and those over 0.1 eV had the right sign in 96% of pairs. Ten phonon energies were 37% too low, largely as they leave out the ions beyond the cell.", "light": "Missed. All 16 energies were too low, by 0.45 eV on average (17%; DD-r²SCAN's missed by 12% and HISS's by 11%) and by up to 1.3 in ZnO, though changes over 0.2 eV within a host all had the right sign. Ten widths in GaN were within 11% on average, but their order was unreliable.", "cross_sections": "Missed badly. 30 of 44 got a value. The 16 that release under three times their relaxation energy were off by a median factor of 10, and by up to 10⁵. The other 14 were off by a median factor of about 6,000, and by up to 10¹⁰ or more, nearly all too low, as were all 7 at attractive centres.", "barriers": "Missed. The cross-sections' own had a value for only 11, which missed by 0.02 eV on average, or as much as their size. Of the 16 classical barriers on the curves, 8 were under 0.1 eV, and the rest were 0.12 to 2.3 eV. So a high barrier or a small cross-section here doesn't show that the real capture is slow."}, "known_error": "A random sample, of 69 levels of 25 defects, was repeated in HSE06 in a cell about twice as large, at one k-point. In gaps over 2 eV the levels moved by 0.3% of the gap on average, the relaxation energies by 1.5% of their mean and the barriers by 5% of theirs. In narrower gaps those were 1.3%, 7% and 27%, the last mostly in a few cases. Cross-sections typically moved under twofold, but at worst by over 10⁵ (in Ge). By the later, fuller set of those repeats, about one in nine distances between the minima, and one in seven Huang–Rhys factors, moved by 10% or more. Searching 26 crossings in all coordinates changed their barriers by about 20% of their mean, and lowered 5 by over 0.1 eV. In a small cell, VASP's HSE06 repeated 172 sums of the two relaxation energies to 0.3% of their mean in the wider gaps, and to 0.5% in the narrower. In one more it ended in another electronic state, and was 55% higher. A barrier that rests on an extended curve is rough. Searching 47 defects again, with three times the random moves, found a state that was over 0.1 eV lower at 5 of their 154 stable charges (3%), all in oxides.", "definitions": "Q is the mass-weighted distance along the straight line from the higher charge's minimum (x = 0) to the lower's (x = 1). A charge's relaxation energy is its energy at the other's structure above its own minimum. Its phonon energy is from the cell's curvature along Q about that minimum, and its Huang–Rhys factor counts the phonons in its relaxation. A barrier on the curves is the least classical energy at which the two states meet, with the carrier at its band's edge. Tunnelling or a crossing off the line can make a real activation energy far lower, and a repulsive centre's field adds to it. Marcus's is (released − λ)²/4λ, for the mean relaxation energy λ, where the two are within twofold. A capture is inverted if it releases more than the final charge's relaxation energy. Light's energies are vertical ones, between the level and that band's edge. They're given where they lie in the gap and both charges keep the carrier on the defect, and don't show that it glows. A width is at half height, for a Gaussian. It takes one vibration along the line for all those in the cell, and so is narrower than they would give wherever soft and stiff ones both take part. A cross-section is for direct capture by many phonons alone, into one final structure, and is the coefficient over √(3kT/m), with the density-of-states mass. It leaves out capture through excited or hydrogen-like states, other vibrations, Auger capture and light, so a real one can be far larger. The carrier is taken to be in its band, though many oxides trap holes by themselves. A host's atom between the sites, with an empty site beside it, has sometimes just swung aside by about 1 Å, with its bonds whole. A small v is a vacancy.", "notes_with_values_in_HSE06_unless_they_name_another_method": ["Some of these results are doubtful; see the notes after them."], "band_gap_eV": {"HSE06": 5.79, "DD-r²SCAN": 6.68, "HISS": 6.65, "r²SCAN": 5.0}, "level_above_valence_band_eV": {"HSE06": 1.57, "DD-r²SCAN": 1.87, "HISS": 1.71, "r²SCAN": 1.44}, "distance_between_the_minima_u½Å": {"HSE06": 0.92, "DD-r²SCAN": 0.9, "HISS": 0.93, "r²SCAN": 0.94}, "longest_move_of_an_atom_Å": {"HSE06": 0.1, "DD-r²SCAN": 0.11, "HISS": 0.11, "r²SCAN": 0.1}, "part_of_each_relaxation_energy_from_ions_beyond_the_cell_eV": 0.15, "states": [{"charge": 1, "net_spin_μB": 3, "structure_in_HSE06": "One Mn lies on a 4-fold site of B, with 4 N at 1.77 Å.", "relaxation_energy_eV": {"HSE06": 0.56, "DD-r²SCAN": 0.58, "HISS": 0.6, "r²SCAN": 0.53}, "phonon_energy_meV": {"HSE06": 63, "DD-r²SCAN": 67, "HISS": 66, "r²SCAN": 60}, "Huang_Rhys_factor": {"HSE06": 7.4, "DD-r²SCAN": 7.3, "HISS": 7.7, "r²SCAN": 7.3}}, {"charge": 0, "net_spin_μB": 4, "structure_in_HSE06": "One Mn lies on a 4-fold site of B, with 4 N at 1.81 to 1.82 Å.", "relaxation_energy_eV": {"HSE06": 0.59, "DD-r²SCAN": 0.62, "HISS": 0.64, "r²SCAN": 0.55}, "phonon_energy_meV": {"HSE06": 67, "DD-r²SCAN": 73, "HISS": 70, "r²SCAN": 63}, "Huang_Rhys_factor": {"HSE06": 7.5, "DD-r²SCAN": 7.5, "HISS": 7.9, "r²SCAN": 7.3}}], "electron_capture": {"reaction": "Mn_B(+1) + e⁻ → Mn_B(0)", "centre": "attractive", "energy_released_eV": {"HSE06": 4.22, "DD-r²SCAN": 4.81, "HISS": 4.95, "r²SCAN": 3.55}, "barrier_rests_on_an_extended_curve_in": "HSE06, DD-r²SCAN, HISS and r²SCAN", "barrier_on_the_curves_eV": {"HSE06": "over 2.5", "DD-r²SCAN": "over 2.5", "HISS": "over 2.5", "r²SCAN": "over 2.5"}, "Marcus's_barrier_eV": {"HSE06": "over 2.5", "DD-r²SCAN": "over 2.5", "HISS": "over 2.5", "r²SCAN": "over 2.5"}, "emitted_light_eV": {"HSE06": 3.63, "DD-r²SCAN": 4.18, "HISS": 4.31, "r²SCAN": 3.0}, "its_width_at_0_K_eV": {"HSE06": 0.54, "HISS": 0.57, "r²SCAN": 0.52}, "absorbed_light_that_frees_the_carrier_eV": {"HSE06": 4.77, "DD-r²SCAN": 5.39, "HISS": 5.54, "r²SCAN": 4.09}, "doubts_on_the_cross_section": "In HSE06 the capture releases over three times its relaxation energy, where one vibration gives far too little, and other routes usually take over. An attractive centre often captures much faster through its hydrogen-like states.", "direct_multiphonon_cross_section_at_300_K_cm²": {"HSE06": "under 1e-24", "DD-r²SCAN": "under 1e-24", "HISS": "under 1e-24", "r²SCAN": "under 1e-24"}, "in_HSE06": {"coupling_eV_per_u½Å": 0.057, "coupling_taken_at": "Mn_B(0)", "Sommerfeld_factor_at_300_K": 14.0}}, "hole_capture": {"reaction": "Mn_B(0) + h⁺ → Mn_B(+1)", "centre": "neutral", "energy_released_eV": {"HSE06": 1.57, "DD-r²SCAN": 1.87, "HISS": 1.71, "r²SCAN": 1.44}, "barrier_rests_on_an_extended_curve_in": "HSE06, DD-r²SCAN, HISS and r²SCAN", "Marcus's_barrier_eV": {"HSE06": 0.44, "DD-r²SCAN": 0.67, "HISS": 0.48, "r²SCAN": 0.37}, "emitted_light_eV": {"HSE06": 1.02, "DD-r²SCAN": 1.29, "HISS": 1.11, "r²SCAN": 0.91}, "its_width_at_0_K_eV": {"HSE06": 0.52, "DD-r²SCAN": 0.53, "HISS": 0.53, "r²SCAN": 0.51}, "absorbed_light_that_frees_the_carrier_eV": {"HSE06": 2.16, "DD-r²SCAN": 2.49, "HISS": 2.35, "r²SCAN": 1.99}, "direct_multiphonon_cross_section_at_300_K_cm²": {"HSE06": 8.3e-18, "DD-r²SCAN": 4.9e-19, "HISS": 4e-18, "r²SCAN": 2.1e-17}, "its_range_among_the_hybrids_in_decades": 1.2, "in_HSE06": {"coupling_eV_per_u½Å": 0.044, "coupling_taken_at": "Mn_B(+1)", "Sommerfeld_factor_at_300_K": 1.0, "coefficient_at_300_K_cm³_per_s": 9.7e-11, "cross_section_cm²": {"150 K": 9.2e-18, "450 K": 1.1e-17}, "its_activation_energy_near_300_K_eV": 0.01}}, "agreement_between_methods": {"the_level_lies": {"in the gap's lower half": "HSE06, DD-r²SCAN, HISS and r²SCAN"}, "the_lower_barrier_on_the_curves_is": {"the hole's": "HSE06, DD-r²SCAN, HISS and r²SCAN"}, "the_electron's_capture_is": {"inverted": "HSE06, DD-r²SCAN, HISS and r²SCAN"}, "the_hole's_capture_is": {"inverted": "HSE06, DD-r²SCAN, HISS and r²SCAN"}, "range_of_λ_among_the_hybrids_as_percent_of_its_mean": 8}, "atoms_in_HSE06": {"orbital_that_takes_the_carrier": "By Löwdin's projections at x = 0.5 and one k-point, which can make like atoms differ, it has 43% on Mn1 (mostly d), 21% on N4 (mostly p) and 17% on N3 (mostly p), and 1% on the half of the atoms that is furthest from the defect.", "bonds_and_near_distances_that_change_most_Å_from_+1_to_0": ["B2–N4 1.568 → 1.502", "B1–N3 1.569 → 1.504", "N4–Mn1 1.772 → 1.818", "N1–Mn1 1.768 → 1.811", "N2–Mn1 1.769 → 1.811", "N3–Mn1 1.772 → 1.807"], "columns": "atom | place at x = 0, in Å from the defect's middle | move to x = 1, in Å | moments at x = 0 and 1, in μB | Bader charges likewise", "nearest_atoms": ["Mn1 | 0.00 0.00 0.00 | -0.08 0.00 0.00 | 2.68 3.34 | 1.64 1.54", "N1 | 0.92 1.07 1.07 | 0.01 0.00 -0.01 | 0.08 0.08 | -2.00 -2.10", "N2 | 0.92 -1.07 -1.07 | 0.01 0.01 0.00 | 0.08 0.08 | -2.00 -2.10", "N3 | -1.08 0.99 -0.99 | 0.00 0.07 -0.07 | -0.02 0.06 | -1.89 -2.08", "N4 | -1.08 -0.99 0.99 | -0.02 -0.07 0.07 | -0.02 0.09 | -1.89 -2.12", "B1 | -0.08 1.84 -1.84 | -0.01 0.01 -0.01 | 0.01 0.02 | 2.23 2.25", "B2 | -0.08 -1.84 1.85 | -0.02 -0.01 0.01 | 0.01 0.02 | 2.23 2.25"]}, "curves_in_HSE06": {"columns": "x | Q in u½Å | the cell's energy in eV above its own minimum, of Mn_B(+1) | of Mn_B(0). Brackets mark a point that the curve leaves out, as one charge's electrons are changing their state there or before it, and a dash one that wasn't obtained.", "points": ["-2.52 | -2.32 | 2.602 | –", "-1.85 | -1.71 | 1.401 | –", "-1.21 | -1.12 | 0.601 | –", "-0.59 | -0.54 | 0.140 | (1.072)", "0.00 | 0.00 | 0.000 | 0.438", "0.25 | 0.23 | 0.025 | 0.248", "0.50 | 0.46 | 0.102 | 0.111", "0.75 | 0.69 | 0.229 | 0.028", "1.00 | 0.92 | 0.407 | 0.000", "1.56 | 1.44 | (0.749) | 0.144", "2.14 | 1.97 | – | 0.606", "2.72 | 2.51 | – | 1.406", "3.33 | 3.07 | – | 2.606"]}, "host_crystal": {"primitive_cell_Å": ["1.8049 -1.8049 0.0000", "-1.8049 0.0000 -1.8049", "1.8049 1.8049 0.0000"], "supercell_matrix": [[-3, 0, 3], [-3, 0, -3], [-3, -6, -3]], "nearest_image_Å": 10.8, "means_over_directions_in_r²SCAN": {"optical_permittivity": 4.46, "static_permittivity": 6.93, "mean_longitudinal_optical_phonon_meV": 161}, "masses_of_one_band_and_valley_in_HSE06": {"electron": {"density_of_states": 0.41, "harmonic_mean": 0.37}, "hole": {"density_of_states": 1.0, "harmonic_mean": 0.49}}}, "notes_on_the_results": {"notes_with_values_in_HSE06_unless_they_name_another_method": ["This Mn_B(+1) lies 0.17 eV above the lowest that was found at that charge, which has a net spin of 1 μB against this one's 3. The level between the two charges' lowest states is at 1.74 eV from the valence band's edge.", "At the other charge's structure Mn_B(0) has a lower electronic state than the one whose values are given: by 0.08 eV in r²SCAN (net spin 0 μB).", "One carrier changes the net spin by only 1 μB, so no single capture joins the two charges' lowest states.", "In DD-r²SCAN the carrier changes its orbital on the defect between the minima. The curves keep to one orbital, so barriers beyond that change are less sure."]}, "run_times": ["HSE06 relaxation and search for lower electronic states in our DFT code, 4 runs (216 atoms): 34 to 67 s each on one H100.", "HSE06 in our DFT code: both charges' relaxations, the points of both curves, and the searches for lower electronic states (216 atoms): 275 s on one H100.", "HSE06 relaxation of the perfect supercell, and band edges in the primitive cell, in our DFT code (216 atoms): 10 s on one H100.", "HSE06 electron–phonon couplings with the band edges in our DFT code (216 atoms): 117 s on one H100.", "DD-r²SCAN in our DFT code: both charges' relaxations, the points of both curves, and the searches for lower electronic states (216 atoms): 332 s on one H100.", "DD-r²SCAN relaxation of the perfect supercell, and band edges in the primitive cell, in our DFT code (216 atoms): 12 s on one H100.", "HISS in our DFT code: both charges' relaxations, the points of both curves, and the searches for lower electronic states (216 atoms): 269 s on one H100.", "HISS relaxation of the perfect supercell, and band edges in the primitive cell, in our DFT code (216 atoms): 22 s on one H100.", "r²SCAN in our DFT code: both charges' relaxations, the points of both curves, and the searches for lower electronic states (216 atoms): 1,148 s on 32 vCPUs (AMD EPYC 9755).", "r²SCAN relaxation of the perfect supercell, and band edges in the primitive cell, in our DFT code (216 atoms): 12 s on 32 vCPUs (AMD EPYC 9755)."]}